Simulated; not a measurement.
{"formula": "Sr2Cu3AuGa4", "space_group": "P-4m2", "property": "relaxed structure and formation energy", "method": {"name": "r²SCAN", "program": "dft", "known_error": "On alloys and other crystals with few anions or none in our tests, it missed measured formation enthalpies by 0.05 eV per atom and volumes by 1.5% on average. Its competing phases and elements may have used any of our builds. Put on one zero, their energies agreed within 0.13 meV per atom in nine of ten, but about one magnetic run in fifty ended in another state."}, "notes": ["A learned potential took the relaxation's first steps, and DFT finished it. No distortion of lower symmetry was looked for, except any that an order of spins or orbitals brings, so the crystal may be unstable against one.", "The values with spin–orbit coupling rest on a further run, with no atom moved. All the others leave it out.", "The hull is built from a list of measured and predicted phases of these elements, in the same method. Most of those were relaxed by a learned potential and then loosely by DFT, which in a few left the potential's cell as it was.", "In our tests the cohesive energies of 22 transition metals missed by 0.4 eV per atom on average, and a compound carries its elements' errors in proportion.", "The states at the Fermi level are averaged over about 0.1 eV.", "A label such as Cu1 counts that element's sites, in the structure's order.", "The formation energy is relative to fcc Sr (ferromagnetic in r²SCAN, unlike the real metal; the moments lower that metal by about 8 meV per Sr atom), fcc Cu, fcc Au and α-Ga.", "Our list of phases has no other structure of this formula, so none was compared."], "structure": {"cell": {"a": 4.319, "c": 10.382}, "sites": [["Sr", "2g", 0, 0.5, 0.2529], ["Cu", "1a", 0, 0, 0], ["Cu", "2g", 0, 0.5, 0.6247], ["Au", "1b", 0.5, 0.5, 0], ["Ga", "1c", 0.5, 0.5, 0.5], ["Ga", "1d", 0, 0, 0.5], ["Ga", "2g", 0, 0.5, 0.868]], "relaxed_in": "r²SCAN", "before_relaxation": {"source": "a calculated one from the Alexandria database", "space_group": "P-4m2", "cell": {"a": 4.345, "c": 10.6}, "sites": [["Sr", "2g", 0, 0.5, 0.2541], ["Cu", "1a", 0, 0, 0], ["Cu", "2g", 0, 0.5, 0.6269], ["Au", "1b", 0.5, 0.5, 0], ["Ga", "1c", 0.5, 0.5, 0.5], ["Ga", "1d", 0, 0, 0.5], ["Ga", "2g", 0, 0.5, 0.8653]]}}, "values": {"formation_energy_eV_per_atom": -0.384, "energy_above_hull_meV_per_atom": 65, "cohesive_energy_eV_per_atom": 3.39, "band_gap_eV": 0.0, "states_at_fermi_level_per_eV_per_atom": 0.43, "unenhanced_sommerfeld_coefficient_mJ_per_K2_per_mol_of_atoms": 1.02, "density_g_per_cm3": 7.22, "volume_Å3_per_atom": 19.37, "magnetic_order": "none", "formation_energy_with_spin_orbit_eV_per_atom": -0.389, "band_gap_with_spin_orbit_eV": 0.0, "states_at_fermi_level_with_spin_orbit_per_eV_per_atom": 0.43, "dimensions_of_bonding": 3, "is_polar": false, "nearest_neighbours_Å": {"Cu–Ga": 2.52, "Au–Ga": 2.56, "Sr–Ga": 3.3}, "neighbours": {"Sr": "8 Ga (4 at 3.30 and 4 at 3.35 Å), 6 Cu (4 at 3.31 and 2 at 3.40 Å) and 2 Au at 3.40 Å", "Cu1": "4 Ga at 2.56 Å, 4 Au at 3.05 Å and 4 Sr at 3.40 Å [distorted cuboctahedron]", "Cu2": "5 Ga (4 at 2.52 and 1 at 2.53 Å) and 4 Sr at 3.31 Å", "Au": "4 Ga at 2.56 Å, 4 Cu at 3.05 Å and 4 Sr at 3.40 Å [distorted cuboctahedron]", "Ga1 and Ga2": "4 Cu at 2.52 Å, 4 Ga at 3.05 Å and 4 Sr at 3.35 Å [distorted cuboctahedron]", "Ga3": "3 Cu (1 at 2.53 and 2 at 2.56 Å), 2 Au at 2.56 Å and 4 Sr at 3.30 Å"}, "lowest_mixture_of_other_formulas": [{"formula": "SrCu9Ga4", "space_group": "I4/mcm", "share_of_atoms": 0.467, "formation_energy_eV_per_atom": -0.21, "structure_is_from": "Alexandria"}, {"formula": "SrAuGa", "space_group": "Imm2", "share_of_atoms": 0.25, "formation_energy_eV_per_atom": -0.726, "structure_is_from": "OQMD"}, {"formula": "SrGa2", "space_group": "P6/mmm", "share_of_atoms": 0.2, "formation_energy_eV_per_atom": -0.602, "structure_is_from": "the Materials Project"}, {"formula": "SrAuGa3", "space_group": "Cmcm", "share_of_atoms": 0.083, "formation_energy_eV_per_atom": -0.593, "structure_is_by_analogy": true}], "energy_above_that_mixture_meV_per_atom": 65}, "notes_on_the_results": {"notes": ["No lower state came from starting with parallel spins."]}, "run_times": {"relaxation_and_ground_state": ["The learned potential PET-MAD, first guess at the structure, which DFT may not use (10 atoms): 11 s on 4 vCPUs (AMD EPYC).", "r²SCAN single point, 5 runs (10 atoms): from 17 s (192 k-points, light settings) to 30 s (432 k-points) on 4 vCPUs (AMD EPYC), summing to 1.9 min.", "r²SCAN relaxation (10 atoms, 196 k-points, 5 steps): 27 s on 4 vCPUs (AMD EPYC).", "r²SCAN single point with band energies (10 atoms, 256 k-points, bands at 115 k-points): 20 s on 16 vCPUs (AMD EPYC).", "r²SCAN single point with density of states (10 atoms, 147 k-points, 1,176-point k-mesh for the density of states): 15 s on 16 vCPUs (AMD EPYC).", "r²SCAN+SOC single point with density of states (10 atoms, 147 k-points, 1,176-point k-mesh for the density of states): 54 s on 16 vCPUs (AMD EPYC).", "Together these used 34 vCPU-minutes."]}}